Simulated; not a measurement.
{"formula": "Na2S2O3", "space_group": "P2_1/c", "property": "phonon spectrum", "method": {"name": "harmonic phonons by finite displacements in r²SCAN", "program": "The DFT code for the forces and phonopy 4.13 for the interpolation, with our own scripts for the force constants and sums", "known_error": "In our tests of r²SCAN on insulators without moments, the highest optical frequency at Γ, without any longitudinal shift, was typically 1.3% from the measured one (91 crystals) and the entropy at 298 K 1.2% (62), with nine in ten within about 6 and 4%, but one soft polar mode was 30% too low."}, "notes": ["The force constants are from frozen waves at 8 distinct wavevectors, on a superlattice that is at least 12 Å across.", "The LO–TO splitting is from Born charges and ε∞ found by perturbation theory with r²SCAN.", "The optical frequencies at Γ are without the shift of the longitudinal modes.", "The sums over the modes are given whether or not the crystal survives to each temperature, and leave out anharmonicity and thermal expansion.", "An instability between the calculated wavevectors could be missed, as could a weak one to a uniform strain.", "The Debye temperature is that of a Debye spectrum with the same mean frequency, and can lie far from the usual one, which rests on the sound waves.", "The dispersion's lines are in the reciprocal axes of the conventional cell, and run from Γ up to the wave that doubles the primitive cell. A point with * is interpolated, which is least sure for the lowest branches, and can make a real mode imaginary. At ζ = 0 the longitudinal modes have their shift for that direction.", "Wavevectors q are in the reciprocal axes of the conventional cell.", "The remaining notes are on the crystal's structure and ground state.", "The gap in r²SCAN is typically 20 to 30% too narrow, by our tests."], "structure": {"cell": {"a": 8.48, "b": 8.077, "c": 6.4, "beta": 96.81}, "sites": [["Na", "4e", 0.0464, 0.1967, 0.1236], ["Na", "4e", 0.4177, 0.6261, 0.7046], ["S", "4e", 0.2331, 0.5479, 0.2044], ["S", "4e", 0.2883, 0.1047, 0.4753], ["O", "4e", 0.1182, 0.0372, 0.824], ["O", "4e", 0.1634, 0.7041, 0.1163], ["O", "4e", 0.3834, 0.5857, 0.3394]], "relaxed_in": "r²SCAN", "starting_structure": "a measured one from the Crystallography Open Database"}, "values": {"has_imaginary_modes": false, "highest_frequency_cm-1": 1175, "optical_frequencies_at_gamma_cm-1": [63, 73, 79, 81, 87, 91, 93, 96, 100, 103, 108, 109, 111, 116, 117, 124, 124, 126, 136, 136, 138, 138, 140, 155, 156, 157, 160, 171, 172, 172, 176, 179, 179, 187, 189, 192, 193, 194, 200, 202, 209, 218, 223, 237, 244, 324, 324, 334, 337, 364, 366, 366, 366, 446, 449, 450, 453, 524, 525, 528, 531, 549, 552, 554, 554, 651, 652, 658, 665, 999, 1000, 1002, 1004, 1119, 1123, 1137, 1139, 1142, 1159, 1159, 1161], "highest_longitudinal_frequency_at_gamma_cm-1": 1175, "frequencies_at_zone_boundary_cm-1": {"q = (1/2, 0, 0)": [40, 46, 57, 60, 75, 75, 79, 82, 88, 88, 91, 94, 104, 107, 109, 110, 113, 118, 122, 123, 128, 136, 136, 137, 140, 142, 151, 155, 156, 167, 170, 174, 174, 178, 180, 183, 185, 186, 192, 195, 197, 203, 208, 218, 220, 222, 233, 274, 323, 325, 333, 337, 363, 365, 367, 368, 445, 449, 449, 454, 525, 525, 529, 530, 549, 552, 556, 557, 644, 659, 662, 665, 996, 1001, 1004, 1006, 1123, 1134, 1139, 1145, 1159, 1161, 1164, 1166], "q = (0, 1/2, 0)": [46, 46, 56, 56, 76, 76, 82, 82, 88, 88, 99, 99, 107, 107, 109, 109, 121, 121, 124, 124, 131, 131, 134, 134, 139, 139, 154, 154, 160, 160, 165, 165, 174, 174, 181, 181, 187, 187, 190, 190, 204, 204, 207, 207, 230, 230, 246, 246, 325, 325, 335, 335, 361, 361, 370, 370, 448, 448, 451, 451, 525, 525, 529, 529, 550, 550, 554, 554, 657, 657, 671, 671, 1002, 1002, 1007, 1007, 1120, 1120, 1148, 1148, 1152, 1152, 1169, 1169], "q = (0, 0, 1/2)": [50, 50, 71, 71, 83, 83, 90, 90, 94, 94, 97, 97, 105, 105, 110, 110, 120, 120, 125, 125, 133, 133, 138, 138, 140, 140, 149, 149, 153, 153, 159, 159, 174, 174, 179, 179, 192, 192, 196, 196, 202, 202, 213, 213, 220, 220, 238, 238, 329, 329, 333, 333, 364, 364, 366, 366, 448, 448, 450, 450, 524, 524, 529, 529, 552, 552, 552, 552, 659, 659, 675, 675, 1001, 1001, 1018, 1018, 1125, 1125, 1136, 1136, 1148, 1148, 1166, 1166], "q = (1/2, 1/2, 0)": [51, 51, 61, 61, 68, 68, 73, 73, 90, 90, 94, 94, 102, 102, 115, 115, 121, 121, 126, 126, 129, 129, 134, 134, 142, 142, 152, 152, 160, 160, 174, 174, 180, 180, 184, 184, 186, 186, 195, 195, 197, 197, 207, 207, 230, 230, 235, 235, 324, 324, 335, 335, 362, 362, 370, 370, 447, 447, 451, 451, 525, 525, 529, 529, 549, 549, 556, 556, 659, 659, 666, 666, 1003, 1003, 1004, 1004, 1128, 1128, 1135, 1135, 1155, 1155, 1175, 1175], "q = (1/2, 1/2, 1/2)": [60, 60, 61, 61, 75, 75, 78, 78, 93, 93, 94, 94, 108, 108, 114, 114, 118, 118, 124, 124, 131, 131, 140, 140, 146, 146, 150, 150, 151, 151, 159, 159, 173, 173, 177, 177, 196, 196, 197, 197, 209, 209, 210, 210, 224, 224, 230, 230, 328, 328, 332, 332, 365, 365, 366, 366, 447, 447, 452, 452, 525, 525, 527, 527, 550, 550, 554, 554, 658, 658, 669, 669, 1005, 1005, 1006, 1006, 1126, 1126, 1133, 1133, 1155, 1155, 1166, 1166], "q = (1/2, 0, 1/2)": [68, 68, 70, 70, 81, 81, 87, 87, 89, 89, 96, 96, 106, 106, 115, 115, 117, 117, 126, 126, 128, 128, 134, 134, 142, 142, 149, 149, 151, 151, 160, 160, 173, 173, 179, 179, 197, 197, 199, 199, 205, 205, 211, 211, 216, 216, 236, 236, 328, 328, 333, 333, 364, 364, 366, 366, 447, 447, 451, 451, 525, 525, 527, 527, 550, 550, 555, 555, 658, 658, 675, 675, 1001, 1001, 1014, 1014, 1126, 1126, 1136, 1136, 1151, 1151, 1166, 1166], "q = (0, 1/2, 1/2)": [69, 69, 69, 69, 81, 81, 82, 82, 92, 92, 96, 96, 104, 104, 111, 111, 112, 112, 126, 126, 126, 126, 138, 138, 142, 142, 150, 150, 151, 151, 159, 159, 178, 178, 181, 181, 194, 194, 196, 196, 203, 203, 209, 209, 227, 227, 238, 238, 329, 329, 331, 331, 364, 364, 366, 366, 449, 449, 450, 450, 525, 525, 528, 528, 552, 552, 552, 552, 660, 660, 668, 668, 1001, 1001, 1012, 1012, 1124, 1124, 1145, 1145, 1145, 1145, 1164, 1164]}, "dispersion_cm-1": {"(ζ, 0, 0)": {"ζ = 0": [0, 0, 0, 63, 73, 79, 81, 87, 93, 96, 97, 103, 104, 108, 109, 111, 116, 118, 124, 125, 126, 136, 136, 137, 139, 140, 156, 157, 158, 160, 171, 172, 172, 176, 179, 181, 189, 192, 193, 193, 200, 202, 209, 211, 218, 223, 237, 275, 324, 324, 334, 337, 364, 366, 366, 366, 446, 449, 450, 453, 525, 525, 528, 531, 549, 552, 554, 558, 651, 652, 658, 669, 999, 1000, 1002, 1005, 1123, 1137, 1139, 1142, 1159, 1159, 1161, 1170], "ζ = 1/4*": [23, 27, 45, 65, 69, 75, 82, 84, 86, 92, 97, 98, 105, 105, 108, 116, 116, 122, 124, 125, 128, 133, 133, 137, 137, 147, 149, 155, 157, 167, 169, 171, 177, 177, 178, 181, 188, 188, 193, 196, 198, 202, 209, 217, 218, 222, 235, 274, 324, 325, 333, 337, 363, 365, 366, 367, 445, 449, 450, 453, 525, 525, 528, 530, 549, 552, 555, 558, 646, 657, 660, 668, 997, 1000, 1004, 1005, 1123, 1135, 1139, 1144, 1159, 1161, 1161, 1168], "ζ = 1/2": [40, 46, 57, 60, 75, 75, 79, 82, 88, 88, 91, 94, 104, 107, 109, 110, 113, 118, 122, 123, 128, 136, 136, 137, 140, 142, 151, 155, 156, 167, 170, 174, 174, 178, 180, 183, 185, 186, 192, 195, 197, 203, 208, 218, 220, 222, 233, 274, 323, 325, 333, 337, 363, 365, 367, 368, 445, 449, 449, 454, 525, 525, 529, 530, 549, 552, 556, 557, 644, 659, 662, 665, 996, 1001, 1004, 1006, 1123, 1134, 1139, 1145, 1159, 1161, 1164, 1166]}, "(0, ζ, 0)": {"ζ = 0": [0, 0, 0, 63, 73, 79, 81, 87, 91, 93, 98, 100, 103, 108, 109, 113, 116, 117, 124, 125, 126, 136, 137, 139, 140, 143, 155, 156, 157, 160, 171, 172, 176, 179, 179, 180, 187, 189, 192, 194, 197, 200, 204, 209, 223, 237, 244, 254, 324, 324, 334, 337, 364, 366, 366, 366, 446, 449, 450, 453, 524, 525, 529, 531, 550, 552, 554, 554, 652, 658, 665, 676, 1000, 1002, 1004, 1011, 1119, 1124, 1139, 1142, 1159, 1159, 1161, 1173], "ζ = 1/4*": [25, 30, 45, 63, 71, 76, 78, 82, 88, 95, 99, 101, 105, 108, 110, 113, 118, 119, 123, 127, 129, 129, 134, 137, 140, 144, 148, 157, 160, 160, 168, 170, 174, 177, 177, 184, 185, 189, 190, 192, 200, 204, 205, 209, 224, 238, 241, 252, 324, 325, 334, 337, 362, 363, 368, 369, 446, 449, 450, 452, 524, 525, 529, 530, 550, 551, 554, 554, 654, 658, 667, 675, 1001, 1002, 1005, 1010, 1119, 1122, 1143, 1144, 1156, 1157, 1164, 1172], "ζ = 1/2": [46, 46, 56, 56, 76, 76, 82, 82, 88, 88, 99, 99, 107, 107, 109, 109, 121, 121, 124, 124, 131, 131, 134, 134, 139, 139, 154, 154, 160, 160, 165, 165, 174, 174, 181, 181, 187, 187, 190, 190, 204, 204, 207, 207, 230, 230, 246, 246, 325, 325, 335, 335, 361, 361, 370, 370, 448, 448, 451, 451, 525, 525, 529, 529, 550, 550, 554, 554, 657, 657, 671, 671, 1002, 1002, 1007, 1007, 1120, 1120, 1148, 1148, 1152, 1152, 1169, 1169]}, "(0, 0, ζ)": {"ζ = 0": [0, 0, 0, 63, 73, 79, 81, 87, 92, 93, 96, 100, 103, 108, 109, 111, 116, 118, 125, 126, 130, 136, 136, 137, 139, 140, 155, 157, 160, 160, 171, 172, 172, 176, 179, 180, 187, 189, 192, 193, 200, 202, 209, 218, 223, 237, 237, 247, 324, 324, 334, 337, 364, 366, 366, 367, 446, 449, 450, 453, 525, 528, 529, 531, 549, 552, 554, 554, 651, 652, 658, 690, 999, 1000, 1002, 1029, 1122, 1123, 1137, 1139, 1142, 1159, 1159, 1175], "ζ = 1/4*": [30, 32, 56, 69, 75, 79, 83, 88, 89, 95, 95, 102, 102, 105, 111, 113, 120, 123, 125, 129, 131, 133, 135, 139, 140, 142, 146, 148, 155, 164, 166, 168, 170, 173, 176, 182, 186, 194, 194, 195, 201, 202, 209, 220, 221, 229, 236, 243, 325, 327, 331, 337, 364, 365, 366, 367, 447, 449, 449, 452, 524, 527, 529, 530, 550, 552, 553, 554, 653, 660, 661, 686, 999, 1001, 1008, 1026, 1123, 1126, 1135, 1138, 1143, 1156, 1161, 1172], "ζ = 1/2": [50, 50, 71, 71, 83, 83, 90, 90, 94, 94, 97, 97, 105, 105, 110, 110, 120, 120, 125, 125, 133, 133, 138, 138, 140, 140, 149, 149, 153, 153, 159, 159, 174, 174, 179, 179, 192, 192, 196, 196, 202, 202, 213, 213, 220, 220, 238, 238, 329, 329, 333, 333, 364, 364, 366, 366, 448, 448, 450, 450, 524, 524, 529, 529, 552, 552, 552, 552, 659, 659, 675, 675, 1001, 1001, 1018, 1018, 1125, 1125, 1136, 1136, 1148, 1148, 1166, 1166]}}, "density_of_states": {"bin_width_cm-1": 100, "percent_of_modes": [14, 34, 9, 10, 5, 10, 5, 0, 0, 0, 4, 10]}, "mean_frequency_cm-1": 376, "mean_frequency_by_element_cm-1": {"Na": 164, "S": 426, "O": 484}, "debye_temperature_of_the_mean_frequency_K": 721, "widest_gap_cm-1": 301, "branch_groups": [{"branches": 48, "range_cm-1": [0, 275], "kinetic_energy_percent": {"Na": 50, "O": 27, "S": 24}}, {"branches": 4, "range_cm-1": [323, 337], "kinetic_energy_percent": {"O": 73, "S": 26}}, {"branches": 4, "range_cm-1": [361, 370], "kinetic_energy_percent": {"O": 74, "S": 24}}, {"branches": 4, "range_cm-1": [445, 454], "kinetic_energy_percent": {"S": 64, "O": 35}}, {"branches": 4, "range_cm-1": [524, 531], "kinetic_energy_percent": {"O": 78, "S": 22}}, {"branches": 4, "range_cm-1": [548, 558], "kinetic_energy_percent": {"O": 79, "S": 20}}, {"branches": 4, "range_cm-1": [644, 695], "kinetic_energy_percent": {"S": 57, "O": 42}}, {"branches": 4, "range_cm-1": [996, 1033], "kinetic_energy_percent": {"O": 84, "S": 16}}, {"branches": 8, "range_cm-1": [1119, 1175], "kinetic_energy_percent": {"O": 57, "S": 43}}], "zero_point_energy_meV_per_atom": 69.9, "vibrational_free_energy_meV_per_atom": {"50 K": 70, "100 K": 67, "200 K": 54, "298 K": 33, "600 K": -67, "1000 K": -253}, "vibrational_entropy_J_per_K_mol_atoms": {"50 K": 2.3, "100 K": 7.7, "200 K": 17.0, "298 K": 23.9, "600 K": 38.5, "1000 K": 50.4}, "isochoric_heat_capacity_J_per_K_mol_atoms": {"50 K": 4.9, "100 K": 10.6, "200 K": 16.0, "298 K": 18.8, "600 K": 22.5, "1000 K": 23.9}, "isochoric_specific_heat_at_298_K_J_per_g_K": 0.832, "mean_on_site_force_constant_N_per_m": {"Na": 41, "S": 597, "O": 346}, "rms_displacement_along_one_axis_at_298_K_Å": {"Na": 0.145, "S": 0.121, "O": 0.138}, "rms_displacement_along_one_axis_at_0_K_Å": {"Na": 0.072, "S": 0.055, "O": 0.069}, "rms_displacement_by_axis_at_298_K_Å": {"Na": {"a": 0.15, "b": 0.15, "c": 0.135}, "S": {"a": 0.117, "b": 0.126, "c": 0.121}, "O": {"a": 0.137, "b": 0.137, "c": 0.141}}}, "measured": ["Measured: heat capacity 34.9 cal/(mol K), or 20.9 J/(K·mol of atoms) (273 to 307 K).", "Measured: heat capacity 34.9 cal/(mol K) (273 to 307 K).", "Measured: heat capacity 146 J/(mol K) (282 K).", "Measured: standard entropy 155 J/(mol K) (298 K)."], "ground_state": {"method": "r²SCAN", "program": "dft", "energy_above_hull_meV_per_atom": 44, "magnetic_order": "none"}, "notes_on_the_results": {"notes": ["The zone's boundary is listed only where a wave doubles the cell. The softest mode there has 40% of its kinetic energy on S, 33% on O and 27% on Na, and moves the atoms mostly along c. O moves furthest."]}, "run_times": {"this_property": ["r²SCAN single point (28 atoms, 32 k-points): 25 s on 4 vCPUs (AMD EPYC).", "r²SCAN single point, 189 runs: from 8 s (28 atoms, 32 k-points) to 31 s (56 atoms, 16 k-points) on 16 vCPUs, summing to 56 min.", "r²SCAN DFPT permittivity and Born charges with their ground state (28 atoms, 24 k-points, further k-points of its own for the field's response): 19 s on 16 vCPUs (AMD EPYC).", "phonopy, phonon spectrum and thermal properties from given force constants (28 atoms): 7 s on 4 vCPUs (AMD EPYC).", "phonopy, phonon density of states from given force constants (28 atoms): 3 s on 4 vCPUs (AMD EPYC).", "phonopy, phonon dispersion from given force constants (28 atoms): 2 s on 4 vCPUs (AMD EPYC).", "Together these used 15 vCPU-hours."]}}